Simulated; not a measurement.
{"formula": "Ag2CdSnS4", "space_group": "Pmn2_1", "property": "Seebeck coefficient against doping and temperature", "of": {"carriers": "holes"}, "method": {"name": "Boltzmann equation at a constant relaxation time, on HSE06's bands with spin–orbit coupling, as our own script fitted them to its levels and r²SCAN's", "program": "The DFT code and BoltzTraP2 26.3.1", "known_error": "In our tests on 16 doped crystals with gaps under 1 eV in r²SCAN, it missed 66 measured coefficients by 20 μV/K in the median, and nine in ten by under 70."}, "notes": ["BoltzTraP2 interpolated the bands from 111 k-points that symmetry leaves distinct, and misses further points near the edges by about 3 meV.", "Each mass is that of one parabolic band with as many holes and the same conductivity or Seebeck coefficient.", "The values without an axis are for grains of all orientations side by side.", "While one sign of carrier conducts, the coefficient depends on how the relaxation time changes with energy, and not on its length. The second set of values has scattering in proportion to the density of states, which in doped crystals missed measurements by more, nearly always falling short, and sometimes had the wrong sign.", "Doping only moves the Fermi level in the static crystal's bands, which is crude at 10²¹ per cm³. Phonon drag and polarons are left out, and whether the crystal can be so doped or so heated isn't calculated.", "The remaining notes are on the crystal's structure and ground state.", "r²SCAN+rVV10 puts Cu's and Ag's filled d levels too high, so such a compound's gap is typically 0.6 to 1.1 eV too narrow, and can close."], "caution": "Some of these results are doubtful; see the notes after them.", "values": {"net_doping_per_cm3": [1e+18, 1e+19, 1e+20, 1e+21], "seebeck_coefficient_microvolt_per_K": {"300 K": [490, 296, 129, 57], "600 K": [608, 411, 227, 111], "900 K": [690, 492, 302, 151]}, "seebeck_coefficient_with_scattering_by_density_of_states_microvolt_per_K": {"300 K": [425, 232, 73, 3], "600 K": [525, 329, 144, 25], "900 K": [584, 393, 202, 56]}, "seebeck_coefficient_by_axis_microvolt_per_K": {"a": {"300 K": [482, 287, 120, 53], "600 K": [595, 398, 215, 105], "900 K": [676, 479, 289, 142]}, "b": {"300 K": [512, 316, 142, 62], "600 K": [620, 423, 236, 122], "900 K": [703, 506, 315, 166]}, "c": {"300 K": [517, 322, 154, 64], "600 K": [643, 446, 259, 118], "900 K": [718, 521, 328, 161]}}, "conductivity_over_relaxation_time_1e18_per_ohm_m_s": {"300 K": [0.035, 0.34, 2.9, 19], "600 K": [0.027, 0.27, 2.5, 19], "900 K": [0.022, 0.22, 2.1, 18]}, "conductivity_over_relaxation_time_by_axis_1e18_per_ohm_m_s": {"a": {"300 K": [0.077, 0.74, 6.0, 34], "600 K": [0.054, 0.53, 4.9, 33], "900 K": [0.042, 0.42, 4.0, 31]}, "b": {"300 K": [0.013, 0.13, 1.2, 8.1], "600 K": [0.011, 0.11, 1.1, 8.5], "900 K": [0.0098, 0.097, 0.95, 8.3]}, "c": {"300 K": [0.016, 0.16, 1.5, 16], "600 K": [0.016, 0.16, 1.6, 15], "900 K": [0.015, 0.15, 1.5, 14]}}, "undoped_seebeck_coefficient_microvolt_per_K": {"900 K": -575}, "undoped_seebeck_coefficient_with_scattering_by_density_of_states_microvolt_per_K": {"900 K": -786}, "undoped_seebeck_coefficient_by_axis_microvolt_per_K": {"a": {"900 K": -382}, "b": {"900 K": -718}, "c": {"900 K": -667}}, "undoped_conductivity_over_relaxation_time_1e18_per_ohm_m_s": {"900 K": 0.00086}, "undoped_conductivity_over_relaxation_time_by_axis_1e18_per_ohm_m_s": {"a": {"900 K": 0.00096}, "b": {"900 K": 0.00075}, "c": {"900 K": 0.00085}}, "undoped_carriers_of_each_sign_per_cm3": {"900 K": 5600000000000000.0}, "fermi_level_below_the_valence_band_top_eV": {"300 K": [-0.09, -0.02, 0.06, 0.24], "600 K": [-0.24, -0.12, 0.02, 0.22], "900 K": [-0.42, -0.24, -0.05, 0.18]}, "conductivity_mass_in_electron_masses": {"300 K": [0.81, 0.82, 0.96, 1.4], "600 K": [1.0, 1.1, 1.1, 1.5], "900 K": [1.3, 1.3, 1.3, 1.6]}, "seebeck_mass_in_electron_masses": {"300 K": [0.98, 0.99, 1.1, 1.9], "600 K": [1.2, 1.2, 1.3, 2.0], "900 K": [1.5, 1.5, 1.6, 2.0]}, "highest_power_factor_over_relaxation_time_1e10_W_per_m_K2_s": {"300 K": 6.3, "600 K": 23, "900 K": 40}, "doping_at_that_power_factor_per_cm3": {"300 K": 1e+21, "600 K": 1e+21, "900 K": 1e+21}, "seebeck_coefficient_at_that_power_factor_microvolt_per_K": {"300 K": 57, "600 K": 111, "900 K": 151}, "with_a_coefficient_of_at_least_100_microvolt_per_K": {"highest_power_factor_over_relaxation_time_1e10_W_per_m_K2_s": {"300 K": 4.9}, "doping_at_that_power_factor_per_cm3": {"300 K": 9e+19}, "seebeck_coefficient_at_that_power_factor_microvolt_per_K": {"300 K": 133}}, "gap_of_these_bands_eV": 1.41}, "structure": {"cell": {"a": 7.993, "b": 7.169, "c": 6.752}, "sites": [["Ag", "4b", 0.2461, 0.1727, 0], ["Cd", "2a", 0, 0.3463, 0.4821], ["Sn", "2a", 0, 0.6691, 0.9857], ["S", "2a", 0, 0.3555, 0.8596], ["S", "2a", 0, 0.6725, 0.3424], ["S", "4b", 0.2433, 0.838, 0.8715]], "relaxed_in": "r²SCAN+rVV10", "starting_structure": "a calculated one from the Open Quantum Materials Database"}, "ground_state": {"method": "r²SCAN+rVV10", "program": "dft", "energy_above_hull_meV_per_atom": 8, "magnetic_order": "none"}, "notes_on_the_results": {"notes": ["The bands are r²SCAN's, corrected by a fit to HSE06's own levels at 38 k-points. Near the edges the fit misses a point that is left out of it by about 5 meV, on average.", "The bands have a gap of 1.41 eV, against a gap of 0.75 eV in r²SCAN with spin–orbit coupling.", "Within 0.3 eV of their top, the valence bands have maxima at Γ (one valley), at Γ (one valley, 0.19 eV lower) and at Γ (one valley, 0.27 eV lower).", "The undoped values hang on the gap, and the coefficient above all on the assumption that electrons and holes have the same relaxation time. At 900 K they hold only for a perfect crystal, since a real one's defects can outnumber so few carriers. At 900 K the coefficient can be tens of μV/K off, since the sums count no state over 18 kT from the Fermi level. At 300 and 600 K the gap is too wide for the sums to give them.", "The highest power factor is sought among the dopings of 10¹⁷ to 10²¹ per cm³ that give the coefficient the carriers' own sign, and leave the Fermi level within 0.5 eV of the gap. At 300, 600 and 900 K it is still rising at one of those limits. At 300 K its coefficient is under 100 μV/K in size, so the carriers' own conduction of heat would leave a poor thermoelectric."]}, "run_times": {"this_property": ["r²SCAN single point, 2 runs (16 atoms): 20 s (36 k-points) and 34 s (96 k-points) on 4 vCPUs (AMD EPYC).", "r²SCAN single point with band energies (16 atoms, 72 k-points, bands at 93 k-points): 33 s on 16 vCPUs (AMD EPYC).", "r²SCAN single point with band energies (16 atoms, 72 k-points, bands at 4 k-points): 25 s on 4 vCPUs (AMD EPYC).", "r²SCAN+SOC single point with band energies, 5 runs (16 atoms, 54 k-points): from 22 s (bands at 9 k-points) to 2.7 min (bands at 69 k-points) on 16 vCPUs, summing to 6.4 min.", "Gaussian-process model of a hybrid's correction to the bands, 3 runs: 1 to 2 s each on 4 vCPUs (AMD EPYC), summing to 5 s.", "HSE06+SOC single point with band energies, 5 runs (16 atoms, 3×3×3 k-mesh, bands at 6 k-points, light settings): 4.5 to 7.8 min each on 32 vCPUs (Intel Xeon), summing to 31 min.", "BoltzTraP2, band interpolation and Boltzmann transport (16 atoms, 18 bands, 111 irreducible k-points): 8 s on 4 vCPUs (AMD EPYC).", "BoltzTraP2, band interpolation and search for valleys (16 atoms, 18 bands, 111 irreducible k-points): 6 s on 4 vCPUs (AMD EPYC).", "Together these used 19 vCPU-hours."]}}